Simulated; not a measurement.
{"formula": "TlInCl2", "space_group": "Amm2", "property": "electric field gradients and quadrupole couplings", "method": {"name": "r²SCAN+rVV10", "program": "dft", "known_error": "In our tests on 74 crystals, 83 quadrupole couplings of various elements lay typically 10% from the measured ones, and within 25% four times in five, though small ones can be far off."}, "notes": ["The gradients are for atoms at rest. Vzz is the tensor's principal value of largest size. A coupling is the size of eQVzz/h, for the isotope's tabulated quadrupole moment Q (Stone, IAEA, INDC(NDS)-0833, 2021). A site's number counts its element's sites in the structure's order.", "Spin–orbit coupling is left out, which can move the gradients at and beside Tl and In. In our tests it moved some heavy elements' by next to nothing, and Bi's in Bi₂Se₃ by over half.", "We haven't compared a gradient at Tl with measurement, so the known error doesn't cover it.", "The remaining notes are on the crystal's structure and ground state.", "Without spin–orbit coupling, the gap in r²SCAN+rVV10 of a halide of Tl or Pb is typically about 10% too narrow.", "With spin–orbit coupling a gap in r²SCAN+rVV10 is usually too narrow, so it needn't be nearer the real one than the gap without."], "values": {"sites": {"Tl": {"Vzz_1e21_V_per_m2": 6.85, "asymmetry": 0.11}, "In": {"Vzz_1e21_V_per_m2": -9.47, "asymmetry": 0.19, "isotope": "115In", "quadrupole_coupling_size_MHz": 177, "highest_NQR_line_MHz": 29.4}, "Cl1": {"Vzz_1e21_V_per_m2": -1.9, "asymmetry": 0.45, "Vzz_axis": "along c (towards a neighbouring Tl)", "isotope": "35Cl", "quadrupole_coupling_size_MHz": 3.76, "highest_NQR_line_MHz": 1.94}, "Cl2": {"Vzz_1e21_V_per_m2": 3.25, "asymmetry": 0.4, "Vzz_axis": "along c (towards a neighbouring In)", "isotope": "35Cl", "quadrupole_coupling_size_MHz": 6.43, "highest_NQR_line_MHz": 3.3}}}, "structure": {"cell": {"a": 4.532, "b": 4.193, "c": 12.15}, "sites": [["Tl", "2a", 0, 0, 0], ["In", "2b", 0.5, 0, 0.2162], ["Cl", "2a", 0, 0, 0.7468], ["Cl", "2b", 0.5, 0, 0.4385]], "relaxed_in": "r²SCAN+rVV10", "starting_structure": "a calculated one from the Alexandria database"}, "ground_state": {"method": "r²SCAN+rVV10", "program": "dft", "energy_above_hull_meV_per_atom": 27, "magnetic_order": "none"}, "notes_on_the_results": {"notes": ["By Löwdin's projections, Cl1's p orbital along the axis of Vzz holds 1.83 electrons, and the two across it 1.80 each on average; Cl2's p orbital along the axis of Vzz holds 1.76 electrons, and the two across it 1.82 each on average. These counts move charge from anions to cations, so they compare only between sites with like neighbours, and to about 0.03 electron. In our tests an imbalance of under 0.2 electron followed the gradient poorly."]}, "run_times": {"this_property": ["r²SCAN+rVV10 single point with electric field gradients (4 atoms, 324 k-points): 6 s on 4 vCPUs (AMD EPYC).", "r²SCAN+rVV10 single point (4 atoms, 324 k-points): 7 s on 4 vCPUs (AMD EPYC).", "Together these used 52 vCPU-seconds."]}}